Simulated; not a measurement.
{"formula": "W3Ni2Ir2", "space_group": "Cmmm", "property": "electric field gradients and quadrupole couplings", "method": {"name": "r²SCAN", "program": "our DFT code", "known_error": "These runs use's own PAW data, which differ from the ground state's."}, "notes": ["The gradients are for atoms at rest. Vzz is the tensor's principal value of largest size. A coupling is the size of eQVzz/h, for the isotope's tabulated quadrupole moment Q (Stone, IAEA, INDC(NDS)-0833, 2021). A site's number counts its element's sites in the structure's order.", "Spin–orbit coupling is left out, which can move the gradients at and beside W and Ir. In our tests it moved some heavy elements' by next to nothing, and Bi's in Bi₂Se₃ by over half.", "We haven't compared a gradient at W1 and W2 with measurement, so the known error doesn't cover it."], "caution": "Some of these results are doubtful; see the notes after them.", "structure": {"cell": {"a": 3.937, "b": 18.024, "c": 2.704}, "sites": [["W", "2a", 0, 0, 0], ["W", "4i", 0, 0.1558, 0], ["Ni", "4j", 0, 0.2839, 0.5], ["Ir", "4j", 0, 0.4238, 0.5]], "relaxed_in": "r²SCAN", "starting_structure": "a calculated one from the Alexandria database"}, "values": {"sites": {"W1": {"Vzz_1e21_V_per_m2": -3.35, "asymmetry": 0.44}, "W2": {"Vzz_1e21_V_per_m2": -6.98, "asymmetry": 0.68}, "Ni": {"Vzz_1e21_V_per_m2": 4.65, "asymmetry": 0.16, "isotope": "61Ni", "quadrupole_coupling_size_MHz": 18.2, "highest_NQR_line_MHz": 9.15}, "Ir": {"Vzz_1e21_V_per_m2": -3.64, "asymmetry": 0.96, "Vzz_axis": "along c (towards a neighbouring Ir)", "isotope": "191Ir", "quadrupole_coupling_size_MHz": 71.8, "highest_NQR_line_MHz": 41.1}}}, "ground_state": {"method": "r²SCAN", "program": "our DFT code", "energy_above_hull_meV_per_atom": 68, "magnetic_order": "none"}, "notes_on_the_results": {"notes": ["By Löwdin's projections in our DFT code, Ir's d orbitals hold 7.89 electrons, and dxy + dx²−y² − (dxz + dyz)/2 − dz² is −0.03, with z along the axis of Vzz. These counts move charge from anions to cations, so they compare only between sites with like neighbours, and to about 0.03 electron. A positive imbalance makes Vzz more positive, but uneven p orbitals, which aren't counted, often outweigh it.", "The gradient at Ir is less sure than the known error says.", "The gradient at Ni is less sure than the known error says. In our repeats of gradients over 0.3 × 10²¹ V/m² that passed our other checks, our DFT code's and VASP's sizes differed by over a quarter at 17 of 48 sites of Ni, against 4% of the sites of most other elements.", "At W1, W2 and Ni, a coarser mesh of k-points may change the gradient by up to a quarter, or by 0.04 × 10²¹ V/m² where it is small.", "Where the asymmetry is near 1, Vzz's sign and axis say little."]}, "run_times": {"this_property": ["Our DFT code, r²SCAN single point with electric field gradients (7 atoms, 3,960 k-points): 2.2 min on 4 vCPUs (Intel Xeon).", "Our DFT code, r²SCAN single point with electric field gradients on a coarser k-mesh as a check (7 atoms, 2,052 k-points): 58 s on 4 vCPUs (Intel Xeon).", "Our DFT code, r²SCAN single point (7 atoms, 864 k-points): 29 s on 4 vCPUs (AMD EPYC).", "Together these used 15 vCPU-minutes."]}}